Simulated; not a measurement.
{"formula": "Rb2NaUF8", "space_group": "I-4m2", "property": "band gap", "method": {"name": "HSE06, without phonons or spin–orbit coupling", "program": "dft", "known_error": "We have no test on such magnets, and in our tests on four magnetic dioxides of actinides HSE06 missed the measured gap by 0.3 eV on average."}, "notes": ["Spin–orbit coupling, which is left out, splits a partly filled f shell, and may change this gap markedly.", "Coordinates of k are in the reciprocal axes of the conventional cell.", "The remaining notes are on the crystal's structure and ground state.", "The ground state's moments on uranium are the spins alone, without the orbital moments that spin–orbit coupling brings. The real moments on uranium, and their order, may be quite different, or they may vanish.", "r²SCAN+U can choose the wrong magnetic order, or give one to a crystal that really has none."], "caution": "The crystal's structure or ground state is in some doubt; see the notes after the results.", "values": {"band_gap_eV": 3.4, "gap_type": "direct", "valence_top_at": "zone-boundary point k = (0.5, 0.5, 0)", "conduction_bottom_at": "zone-boundary point k = (0.5, 0.5, 0)", "least_direct_gap_eV": 3.4, "band_gap_with_spin_orbit_eV": null, "sizes_of_the_largest_moments_within_atomic_spheres_μB": {"U": 0.88}}, "structure": {"cell": {"a": 6.091, "c": 11.291}, "sites": [["Rb", "2a", 0, 0, 0], ["Rb", "2c", 0, 0.5, 0.25], ["Na", "2b", 0, 0, 0.5], ["U", "2d", 0, 0.5, 0.75], ["F", "16j", 0.2016, 0.284, 0.6374]], "relaxed_in": "r²SCAN+U (U = 1 eV on uranium)", "starting_structure": "a calculated one from the Alexandria database"}, "ground_state": {"method": "r²SCAN+U", "program": "dft", "energy_above_hull_meV_per_atom": 44, "band_gap_eV": 1.68, "band_gap_with_spin_orbit_eV": 1.48, "magnetic_order": "ferromagnetic", "kind_of_order_is_decided_in_this_method": false}, "notes_on_the_results": {"notes": ["Both edges belong to the majority spin.", "The valence bands are as high at the zone-boundary point k = (0.5, 0.5, 0.5), to within 0.01 eV.", "The conduction bands are as low at the zone-boundary point k = (0.5, 0, 0.5), to within 0.01 eV.", "HSE06 with spin–orbit coupling isn't set up here for magnets. The change that the coupling makes in r²SCAN+U would leave a gap of 3.20 eV, but what it does to this partly filled shell there needn't hold in HSE06.", "The remaining notes are on the crystal's structure and ground state.", "The magnetic order is undecided, since the lowest states are too close to rank with confidence."]}, "run_times": {"this_property": ["HSE06 single point with band energies, 2 runs (12 atoms, 32 k-points, bands at 4 k-points, spin-polarised): 54 to 55 s each on 16 vCPUs (AMD EPYC).", "PBEsol+U single point, 2 runs (12 atoms, 16 k-points, spin-polarised): 4 s each on 4 vCPUs (AMD EPYC).", "PBEsol+U search for the lowest filling of the orbitals (12 atoms, 16 k-points, spin-polarised, light settings): 9 s on 4 vCPUs (AMD EPYC).", "Together these used 30 vCPU-minutes."]}}